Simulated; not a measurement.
{"formula": "Tl2CaFe3F12", "space_group": "C2/m", "property": "magnetic ground state among collinear orders", "method": {"name": "r²SCAN+U (U = 2.5 eV on Fe)", "program": "dft", "known_error": "On oxides and halides with a U in our tests, it told rightly whether a magnet has a net moment or is an antiferromagnet in 158 of 184, missed measured ordered moments by 0.3 μB on average, and gave an order to 10 of 11 that really have none. Its competing phases and elements may have used any of our builds. Put on one zero, their energies agreed within 0.13 meV per atom in nine of ten, but about one magnetic run in fifty ended in another state."}, "notes": ["The moments are spins alone, and a site's is that within a sphere whose radius is about 0.4 of its atom's shortest bond.", "A label such as Fe2 counts that element's sites, in the structure's order.", "The values with spin–orbit coupling rest on a further run, with no atom moved and the spins started along c. All the others leave it out.", "In our tests on five chlorides and bromides, the gap in r²SCAN with a U was up to 1.5 eV too narrow. We have tested no fluoride, whose gap may be several eV too narrow.", "With a U, an order of the d orbitals can distort a crystal far more than it really does."], "caution": "Some of these results are doubtful; see the notes after them.", "structure": {"cell": {"a": 12.961, "b": 7.529, "c": 7.412, "beta": 123.89}, "sites": [["Tl", "4i", 0.3341, 0, 0.1586], ["Ca", "2a", 0, 0, 0], ["Fe", "2c", 0, 0, 0.5], ["Fe", "4f", 0.25, 0.25, 0.5], ["F", "4i", 0.0951, 0, 0.8209], ["F", "4i", 0.2955, 0, 0.568], ["F", "8j", 0.1053, 0.2165, 0.5047], ["F", "8j", 0.1576, 0.1947, 0.1931]], "relaxed_in": "r²SCAN+U (U = 2.5 eV on Fe)", "starting_structure": "a calculated one from the Alexandria database"}, "values": {"magnetic_order": "ferrimagnetic", "kind_of_order_is_decided_in_this_method": false, "net_moment_μB_per_formula_unit": 4.0, "magnetisation_T": 0.16, "site_moments_μB": {"Fe2": [4.06, -4.06], "Fe1": 3.44, "F3": [0.12, -0.08], "F1": 0.04, "F4": [0.09, -0.09]}, "with_spin_orbit": {"sizes_of_spin_moments_μB": {"Fe": {"from": 3.44, "to": 4.06}}, "net_spin_moment_μB_per_formula_unit": 4.0}, "without_it_on_the_same_k_points": {"sizes_of_spin_moments_μB": {"Fe": {"from": 3.44, "to": 4.06}}, "net_spin_moment_μB_per_formula_unit": 4.0}, "list_of_orders": [{"order": "spins opposed in half of the Fe1–Fe2 pairs at 3.76 Å, all of the Fe2–Fe2 pairs at 3.77 Å, all at 6.50 Å and none at 6.60 Å", "energy_meV_per_magnetic_atom": -37}, {"order": "the ground state's order (spins opposed in half of the Fe1–Fe2 pairs at 3.76 Å, all of the Fe2–Fe2 pairs at 3.77 Å, all at 6.50 Å and all at 6.60 Å)", "energy_meV_per_magnetic_atom": -37}, {"order": "spins opposed in half of the Fe1–Fe2 pairs at 3.76 Å, all of the Fe2–Fe2 pairs at 3.77 Å, none at 6.50 Å and none at 6.60 Å", "energy_meV_per_magnetic_atom": -37}, {"order": "parallel spins", "energy_meV_per_magnetic_atom": 0}]}, "ground_state": {"method": "r²SCAN+U", "program": "dft", "energy_above_hull_meV_per_atom": 32}, "notes_on_the_results": {"notes": ["By their coarse meshes of k-points, the list's energies can be several meV off.", "The crystal's relaxation began in space group R-3m with 18 atoms in the primitive cell, and didn't keep that symmetry.", "The magnetic order is undecided, since the lowest states are too close to rank with confidence. One of them has opposed spins and no net moment, and the values are for another. Spins are opposed in half of the Fe1–Fe2 pairs at 3.75 Å and in all of the Fe2–Fe2 pairs at 3.76 Å. The pairs that F bridges at over 140° are Fe–F–Fe at 3.76 Å (149°), all opposed.", "This is the lowest state found from 11 collinear starts. The list's distances and energies, per Fe, are from rougher runs with fewer k-points, on the structure relaxed from parallel spins. With the two compared states relaxed and with the full k-points, this state lies 38 meV per Fe below parallel spins. The list leaves out further states, from −37 up.", "The electrons with a U may settle in several states, and this is the lowest that a search found in this cell. The orbitals with a U have less symmetry than the starting structure, and the atoms were free to follow."]}}